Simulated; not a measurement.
{"formula": "Ti3ZnIn2", "space_group": "P4/mmm", "property": "Bader charges", "method": {"name": "r²SCAN, with Bader's analysis of the density", "program": "our DFT code", "known_error": "In our tests on over 100 crystals, our DFT code's and VASP's mean charges of an element differed by 0.01 e in the median, and by about 0.3 e at most, in perchlorates, where our DFT code's match a calculation with all the electrons."}, "notes": ["Sites are numbered by element in the order of the structure's list, and are given only where an element's atoms differ by 0.05 e or more.", "A Bader charge is not an oxidation state: in a salt it's usually smaller, and in an alloy it also counts how the atoms share the space.", "Our own script averages the atoms' charges, and gives any maximum of the density on a bond between two like atoms of a non-metal or metalloid to those atoms.", "Electrons between the atoms, as in an electride, count as an atom's unless the density has a maximum there.", "The remaining notes are on the crystal's structure and ground state.", "r²SCAN can give a metal moments that are too large, or that the real one lacks, and can choose the wrong order."], "caution": "The crystal's structure or ground state is in some doubt; see the notes after the results.", "structure": {"cell": {"a": 2.942, "c": 12.405}, "sites": [["Ti", "1a", 0, 0, 0], ["Ti", "2g", 0, 0, 0.3526], ["Zn", "1d", 0.5, 0.5, 0.5], ["In", "2h", 0.5, 0.5, 0.1744]], "relaxed_in": "r²SCAN", "starting_structure": "a calculated one from the Alexandria database"}, "values": {"mean_charges_e": {"Ti": 0.94, "Zn": -1.12, "In": -0.85}, "charges_of_unlike_sites_e": {"Ti1": 0.84, "Ti2": 0.99}, "mean_basin_volumes_Å3": {"Ti": 13.3, "Zn": 19.6, "In": 23.9}}, "ground_state": {"method": "r²SCAN", "program": "our DFT code", "energy_above_hull_meV_per_atom": 19, "magnetic_order": "ferrimagnetic", "kind_of_order_is_decided_in_this_method": false}, "notes_on_the_results": {"notes": ["The remaining notes are on the crystal's structure and ground state.", "The magnetic order is undecided, since the lowest states are too close to rank with confidence."]}, "run_times": {"this_property": ["Our DFT code, r²SCAN single point with Bader charges (6 atoms, 784 k-points, spin-polarised): 65 s on 4 vCPUs (AMD EPYC)."]}}